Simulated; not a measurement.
{"formula": "CaCuF4", "space_group": "I4/mcm", "property": "vacancy", "of": {"defect": "F vacancy", "charge": 0}, "method": {"name": "r²SCAN supercell, relaxed in a fixed cell", "program": "dft", "known_error": "In 25 pure metals the vacancy's energy was 0.3 eV from the measured one on average and up to 1.1 eV off, and five vacancies other than O's in compounds with a gap were 0.2 to 1.1 eV too low; no alloy or metallic compound was checked, and of magnetic compounds only two oxides, whose O vacancies were 0.3 and 0.9 eV too high."}, "notes": ["It is in an antiferromagnetic supercell of 96 atoms that repeats every 10.8 Å.", "In the compound the chemical potential of F is at most its element's, and wherever it is lower, the vacancy costs less by as much.", "Only the neutral defect was calculated, though in a crystal with a gap a charged one may cost less.", "The remaining notes are on the crystal's structure and ground state.", "r²SCAN can choose the wrong magnetic order, or give one to a crystal that really has none."], "caution": "The crystal's structure or ground state is in some doubt; see the notes after the results.", "structure": {"cell": {"a": 5.388, "c": 10.293}, "sites": [["Ca", "4a", 0, 0, 0.25], ["Cu", "4d", 0, 0.5, 0], ["F", "16l", 0.1787, 0.6787, 0.1278]], "relaxed_in": "r²SCAN", "starting_structure": "a measured one from the Crystallography Open Database"}, "values": {"formation_energy_with_its_atom_put_in_its_element_eV": 4.36, "the_same_with_no_atom_moved_eV": 4.84, "element_as": "F₂ molecules", "change_of_net_moment_muB": null}, "ground_state": {"method": "r²SCAN", "program": "dft", "energy_above_hull_meV_per_atom": 0, "magnetic_order": "antiferromagnetic"}, "notes_on_the_results": {"notes": ["Relaxing moves the nearest atom, Cu, by under 0.01 Å.", "It has a net moment of 0.73 μB. This cell's electrons don't divide between the spins in whole numbers, as a lone defect's would, so its moment is unsure. The crystal's gap in r²SCAN is 2.34 eV, and the vacancy leaves 9.0 electrons in it, about 1.1 eV above the valence band (from 0.9 to 1.3 eV in this cell), and 1.0 electrons in levels about 0.1 eV under the conduction band. In so small a cell, the vacancy's energy can lie 0.5 eV from a lone one's.", "A learned potential (PET-OMat) gave DFT its first guess, and found no other low minimum by pushing the atoms around this vacancy.", "The remaining notes are on the crystal's structure and ground state.", "Without a U, the gap in r²SCAN of a compound with moments on an open d shell can be several times too narrow."]}, "run_times": {"this_property": ["The learned potential PET-OMat, relaxations of a supercell with a vacancy (95 atoms, 1 defect position): 61 s on 16 vCPUs (AMD EPYC).", "r²SCAN relaxation in a fixed cell, 2 runs (9 k-points, spin-polarised, 5 steps): 2.5 min (96 atoms) and 2.6 min (95 atoms) on 16 vCPUs (Intel Xeon).", "r²SCAN single point, 4 runs (95 atoms, spin-polarised): from 67 s (16 k-points) to 2.5 min (9 k-points) on 16 vCPUs, summing to 7.7 min.", "r²SCAN single point, 2 runs (24 atoms, spin-polarised): 23 s (36 k-points) and 31 s (64 k-points) on 4 vCPUs (Intel Xeon).", "Together these used 3.7 vCPU-hours.", "Its runs, timed or not, include those on the perfect crystal, but not any shared ones behind its element's energy."]}}